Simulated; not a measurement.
{"property": "core-level binding energies and their shifts (XPS)", "surface": "fluorinated rutile TiO₂(110), with 5.2 terminal F and 5.2 bridging F per nm²", "species": "The face's own top atoms, with nothing added.", "structure_from": "r²SCAN+rVV10 in our DFT code relaxed it.", "series": ["Core levels of rutile TiO₂(110), changing how the surface is ended"], "slab": "The slab was cut from the bulk crystal, with 3 trilayers, of which the lowest is held. Some of the top layer's O were each exchanged for two F, at places that were sought with the learned potential PET-MAD and ranked in r²SCAN+rVV10. Its back has split water, which stands in for the crystal below. Here its cell has 72 O, 12 H, 36 Ti and 12 F in all, on 1.15 nm². Binding on this face swings with the number of layers. On the bare slab, split water is bound about 0.1 eV (8%) more strongly than the mean for six and seven layers, and NH₃ within 2% of it. The slab's highest filled level lies in its lower half, about 0.3 eV inside the upper half's gap. The slab's lowest empty level lies in its lower half, about 0.2 eV inside the upper half's gap. This is the ordered form. One in which a few F have changed places with in-plane O is lower by about 0.01 eV for each F. The clean face is metastable, as a rearranged form of a slab of 132 atoms lies about 0.5 eV lower in r²SCAN+rVV10.", "definition": "A binding energy is the energy that takes one electron out of that atom's core shell, with the other electrons relaxed and the nuclei held, as in the main line of an X-ray photoelectron spectrum (XPS). It counts from the clean face's vacuum level, with the substrate's own lines held where they are on the clean face, as spectra are aligned in practice. A measured spectrum counts from the sample's Fermi level, and so lies several eV lower, so it's the distances between the lines here, the substrate's included, that compare with one. A shift is this line less the other, so that a positive one is a higher binding energy. Its initial-state part is the change in the depth of the shell's Kohn–Sham level without a hole, and its final-state part is the rest, which is negative where the hole is better screened. Satellites, multiplets and vibrations are left out.", "method": "Plane-wave PAW DFT in VASP 6.6.1, in r²SCAN, HSE06 and PBEsol, all on that one structure, with a cutoff of 450 eV, real-space projectors, Gaussian smearing of 0.05 eV, a shifted 2×2 mesh, and the Coulomb kernel cut off across the vacuum. The PAW files are O, H, Ti_sv and F. Each energy is the difference of two self-consistent total energies, with and without the hole (ΔSCF). The hole is spherical and has no spin, and the rest of the core is frozen. The runs have no spin. The electron leaves the slab. Our own classical correction turns the thin slab, with a hole in every cell, into a thick solid with one hole. It treats the hole as a charge in a layered dielectric (after Komsa and Pasquarello, Phys. Rev. Lett. 110, 095505, 2013), whose permittivity is the slab's own answer to a field in r²SCAN. With a hole the bands' fillings are held, with few or no empty bands, so VASP's warnings of too few bands and of their order are expected. The energy is minimised until a step gains under 3 meV, or for at most 16 steps (twice, if those still gain over 30), in PBEsol from the ground state's orbitals, and then in each other functional from the last one's. That aims at the state which grows out of the ground state, though where the hole pulls an empty level down, electrons can drift into it. HSE06 took one point of that mesh, plus r²SCAN's change from there to the whole mesh. Charges are Bader's, from critic2, and count the hole's own. They're only a rough guide to a shift, since a hole makes its atom's basin swell, and the border between two atoms of one element moves easily. A bond here is a distance within about 0.4 Å of the sum of two covalent radii.", "scale": "The calculation gives only differences, so each functional is made to match one measured line of each element, which no shift depends on: F 1s at 694.31 eV in HF gas (as given by Beach, 1985); Ti 2p3/2 at 453.8 eV from the Fermi level in titanium (as given by the X-Ray Data Booklet), with HSE06 made to match r²SCAN on TiCl4 gas instead; O 1s at 539.9 eV in H2O gas (as given by Ozaki et al., 2016). ", "known_errors": "Our lab check was on OH, water and small molecules on oxides, half of them on TiO₂. r²SCAN missed 14 measured shifts between two lines of one element in one sample by 0.30 eV on average, or 11% of their mean size (HSE06 by 0.31 eV and PBEsol by 0.29 eV), and by 1.1 at most, and had the right sign in 14 of the 14 of 0.2 eV or more. It missed 4 distances between lines of unlike elements by 0.34 eV on average, or 0.16% (HSE06 by 0.26 eV and PBEsol by 0.53 eV), and by 0.5 at most. That met our own marks. It had no case like this one, with such a species on this sort of substrate, so these values' errors may be larger. A transition metal's own line in a compound is less sure: r²SCAN missed 6 measured shifts of Ti, Cr, Fe and Co between gases by 0.45 eV on average, or 18% (HSE06 by 0.30 eV). The scale of Ti is set in a metallic crystal, and carries over to other materials less well. On such scales r²SCAN's binding energies of gases were off from measurements by -0.1 to +0.1 eV for Sn, -1.2 to -0.3 eV for Ti, -1.1 to -0.3 eV for Cr, +0.3 to +0.4 eV for Fe and +0.2 to +0.9 eV for Co (at most 0.3%), and no other element was tested. A distance between such a line and another element's has that error too, and shifts between like compounds should be surer. On the molecules by which we chose the PAW files, r²SCAN's shifts differed on average from those of all-electron PySCF, whose whole core relaxes, by 0.03 eV for F (3%; 8 molecules; 0.01 eV in the final-state part alone), 0.09 eV for Ti (3%; 3 molecules; 0.10 eV in the final-state part alone) and 0.03 eV for O (2%; 8 molecules; 0.05 eV in the final-state part alone). In tests on a few insulators and semiconductors, a line moved by 0.03 eV on average and 0.16 at most with the holes twice as far apart, at the same coverage (21 holes, in PBEsol); by 0.03 eV on average and 0.10 at most with a thicker slab (9 holes, in PBEsol); by 0.01 eV on average and 0.08 at most with a finer k-mesh (15 holes, in PBEsol); by 0.03 eV on average and 0.13 at most with a cutoff of 600 eV and exact projectors (9 holes, in r²SCAN). Between our thin slabs of one compound, the distance of the substrate's own lines from each other varies by up to about 0.4 eV (0.7 in SrTiO₃). A line also depends on its structure: bonds 0.02 Å shorter moved one molecule's Hf 4f by 0.22 eV.", "substrate": {"about": "Its own lines are of a hole on one atom near the clean slab's middle, which is only 5 Å under its outermost atoms, moved by their initial-state shifts to the mean of that element's atoms there.", "binding_energy_eV": {"Ti 2p3/2": {"r²SCAN": 465.08, "HSE06": 465.5, "PBEsol": 464.52}, "O 1s": {"r²SCAN": 537.08, "HSE06": 537.23, "PBEsol": 537.04}}, "standard_deviation_of_those_atoms'_levels_in_r²SCAN_eV": {"Ti": 0.19, "O": 0.19}, "electronic_permittivity_in_the_slab's_middle_in_r²SCAN": 6.0}, "lines": [{"line": "F 1s", "atom": "F1", "which_is": "F bonded to Ti", "atoms_like_it_with_itself": 6, "bond_lengths_ang": {"Ti": [1.76]}, "height_over_the_clean_face's_outermost_heavy_atom_ang": 0.0, "binding_energy_eV": {"r²SCAN": 690.75, "HSE06": 690.81, "PBEsol": 690.65}, "in_r²SCAN": {"bader_charge_without_and_with_the_hole_e": [-0.57, 0.05], "correction_for_the_hole's_images_already_included_eV": 2.67}}, {"line": "Ti 2p3/2", "atom": "Ti2", "which_is": "Ti bonded to F and 5 O", "atoms_like_it_with_itself": 6, "bond_lengths_ang": {"F": [1.76], "O": [1.93, 1.93, 2.02, 2.02, 2.08]}, "height_over_the_clean_face's_outermost_heavy_atom_ang": -1.8, "binding_energy_eV": {"r²SCAN": 465.39, "HSE06": 465.82, "PBEsol": 464.83}, "shifts": [{"from": "the substrate's own line", "eV": {"r²SCAN": 0.32, "HSE06": 0.32, "PBEsol": 0.31}, "initial-state_part_in_r²SCAN_eV": -0.05, "final-state_part_in_r²SCAN_eV": 0.37}], "in_r²SCAN": {"bader_charge_without_and_with_the_hole_e": [2.36, 2.17], "correction_for_the_hole's_images_already_included_eV": 2.5}}, {"line": "O 1s", "atom": "O3", "which_is": "O bonded to 3 Ti", "atoms_like_it_with_itself": 12, "bond_lengths_ang": {"Ti": [1.92, 1.93, 2.02]}, "height_over_the_clean_face's_outermost_heavy_atom_ang": -1.9, "binding_energy_eV": {"r²SCAN": 537.47, "HSE06": 537.63, "PBEsol": 537.41}, "shifts": [{"from": "the substrate's own line", "eV": {"r²SCAN": 0.38, "HSE06": 0.4, "PBEsol": 0.37}, "initial-state_part_in_r²SCAN_eV": 0.13, "final-state_part_in_r²SCAN_eV": 0.25}], "in_r²SCAN": {"bader_charge_without_and_with_the_hole_e": [-1.16, -0.75], "range_of_the_like_atoms'_initial-state_shifts_from_this_one_eV": [-0.01, 0.05], "correction_for_the_hole's_images_already_included_eV": 2.51}}, {"line": "F 1s", "atom": "F4", "which_is": "F bonded to 2 Ti", "atoms_like_it_with_itself": 6, "bond_lengths_ang": {"Ti": [1.97, 1.97]}, "height_over_the_clean_face's_outermost_heavy_atom_ang": -0.6, "binding_energy_eV": {"r²SCAN": 692.29, "HSE06": 692.44, "PBEsol": 692.08}, "in_r²SCAN": {"bader_charge_without_and_with_the_hole_e": [-0.68, 0.01], "correction_for_the_hole's_images_already_included_eV": 2.61}}, {"line": "Ti 2p3/2", "atom": "Ti5", "which_is": "Ti bonded to 4 O and 2 F", "atoms_like_it_with_itself": 6, "bond_lengths_ang": {"O": [1.86, 1.9, 1.9, 2.02], "F": [1.97, 1.97]}, "height_over_the_clean_face's_outermost_heavy_atom_ang": -1.9, "doubt": "Its energy was slow to settle, probably as electrons drifted into a level that the hole pulls down. So every functional's value may include some or all of that transfer, and a measured line may be split, or lie higher. The functionals differ by over 1 eV, which is far more than usual.", "binding_energy_eV": {"r²SCAN": 465.72, "HSE06": 466.21, "PBEsol": 465.12}, "shifts": [{"from": "the substrate's own line", "eV": {"r²SCAN": 0.64, "HSE06": 0.7, "PBEsol": 0.6}, "initial-state_part_in_r²SCAN_eV": 0.49, "final-state_part_in_r²SCAN_eV": 0.15}], "in_r²SCAN": {"bader_charge_without_and_with_the_hole_e": [2.36, 2.15], "correction_for_the_hole's_images_already_included_eV": 2.45}}, {"line": "O 1s", "atom": "O6", "which_is": "O bonded to 3 Ti", "atoms_like_it_with_itself": 6, "bond_lengths_ang": {"Ti": [1.9, 1.9, 2.02]}, "height_over_the_clean_face's_outermost_heavy_atom_ang": -3.1, "binding_energy_eV": {"r²SCAN": 537.84, "HSE06": 538.03, "PBEsol": 537.75}, "shifts": [{"from": "the substrate's own line", "eV": {"r²SCAN": 0.76, "HSE06": 0.8, "PBEsol": 0.71}, "initial-state_part_in_r²SCAN_eV": 0.56, "final-state_part_in_r²SCAN_eV": 0.2}], "in_r²SCAN": {"bader_charge_without_and_with_the_hole_e": [-1.15, -0.75], "correction_for_the_hole's_images_already_included_eV": 2.44}}], "agreement_of_the_functionals": {"shifts_whose_sign_they_agree_on": 4, "shifts_whose_sign_they_disagree_on": 0, "their_mean_span": "0.06 eV, or 11% of the shifts' mean size"}, "structure": {"about": "In Å, with z along the outward normal. The atoms with lines are numbered, and the slab's nearest atoms follow.", "cell_ang": [[10.972, 0.0, 0.0], [3.312, 10.46, 0.0], [0.0, 0.0, 21.0]], "atoms": ["F1 0.00 0.00 0.00", "Ti2 4.82 3.40 -1.75", "O3 1.98 -0.21 -1.85", "F4 2.87 6.07 -0.63", "Ti5 5.56 -0.10 -1.94", "O6 9.08 2.58 -3.13", "Ti 0.06 -0.09 -1.75", "F 4.76 3.49 0.00", "O 6.66 -1.60 -1.87", "O 6.70 0.84 -3.13", "O 4.32 -0.91 -3.13", "Ti 7.94 1.64 -1.94", "Ti 10.32 3.39 -1.94", "Ti 2.45 1.65 -1.75", "O 6.75 3.28 -1.85", "O 4.36 1.53 -1.85", "Ti 1.73 5.13 -1.94", "Ti 4.11 6.87 -1.94", "F 6.70 0.84 -0.63", "F 4.32 -0.91 -0.63", "Ti 9.07 2.58 -5.15", "Ti 3.18 -1.84 -1.94", "O 2.83 3.63 -1.87", "O 5.21 5.38 -1.87", "O 4.78 3.46 -3.83", "O 2.87 6.07 -3.13", "F 9.08 2.58 -0.63", "O 11.42 1.89 -1.87", "O 9.04 0.15 -1.87", "O -0.40 -1.96 -1.85"]}, "run_times": ["the ground state of a slab in VASP, in PBEsol and then r²SCAN, with its answer to a field (132 atoms): 1,659 s on 16 vCPUs (AMD EPYC).", "the ground state of a slab in VASP, in PBEsol and then r²SCAN and then HSE06 (132 atoms): 6,859 s on 16 vCPUs (AMD EPYC).", "a core hole of a slab in VASP, in PBEsol and then r²SCAN, 8 runs (132 atoms): 639 to 1,059 s each on 16 vCPUs (AMD EPYC, Intel Xeon).", "a core hole of a slab in VASP, in PBEsol and then r²SCAN and then HSE06, 8 runs (132 atoms): 1,721 to 3,308 s each on 16 vCPUs (AMD EPYC, Intel Xeon)."]}